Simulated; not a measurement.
{"formula": "MgTi2Rh5B2", "space_group": "P4/mbm", "property": "relaxed structure and formation energy", "method": {"name": "r²SCAN", "program": "dft", "known_error": "On alloys and other crystals with few anions or none in our tests, it missed measured formation enthalpies by 0.05 eV per atom and volumes by 1.5% on average. Its competing phases and elements may have used any of our builds. Put on one zero, their energies agreed within 0.13 meV per atom in nine of ten, but about one magnetic run in fifty ended in another state."}, "notes": ["A learned potential took the relaxation's first steps, and DFT finished it. No distortion of lower symmetry was looked for, except any that an order of spins or orbitals brings, so the crystal may be unstable against one.", "The hull is built from a list of measured and predicted phases of these elements, in the same method. Most of those were relaxed by a learned potential and then loosely by DFT, which in a few left the potential's cell as it was.", "In our tests the cohesive energies of 22 transition metals missed by 0.4 eV per atom on average, and a compound carries its elements' errors in proportion.", "The states at the Fermi level are averaged over about 0.1 eV.", "A label such as Rh1 counts that element's sites, in the structure's order.", "Our list of phases has no other structure of this formula, so none was compared."], "caution": "Some of these results are doubtful; see the notes after them.", "values": {"formation_energy_eV_per_atom": -0.736, "energy_above_hull_meV_per_atom": 47, "cohesive_energy_eV_per_atom": 5.8, "band_gap_eV": 0.0, "states_at_fermi_level_per_eV_per_atom": 0.26, "unenhanced_sommerfeld_coefficient_mJ_per_K2_per_mol_of_atoms": 0.6, "density_g_per_cm3": 8.55, "volume_Å3_per_atom": 12.74, "magnetic_order": "antiferromagnetic", "kind_of_order_is_decided_in_this_method": false, "net_moment_μB_per_formula_unit": 0.0, "dimensions_of_bonding": 3, "is_polar": false, "nearest_neighbours_Å": {"Rh–B": 2.13, "Ti–B": 2.59, "Mg–Rh": 2.6}, "neighbours": {"Mg": "8 Rh at 2.60 Å and 2 Mg at 3.00 Å", "Ti": "3 B (1 at 2.59 and 2 at 2.82 Å), 10 Rh (2 at 2.74, 4 at 2.79 and 4 at 2.90 Å) and 2 Ti at 3.00 Å", "Rh1": "4 B at 2.22 Å, 6 Rh (4 at 2.67 and 2 at 3.00 Å) and 4 Ti at 2.74 Å", "Rh2": "2 B at 2.13 Å (89° apart), 2 Mg at 2.60 Å, 6 Rh (1 at 2.67, 1 at 2.73 and 4 at 3.00 Å) and 4 Ti (2 at 2.79 and 2 at 2.90 Å)", "B": "6 Rh (4 at 2.13 and 2 at 2.22 Å) and 3 Ti (1 at 2.59 and 2 at 2.82 Å)"}, "shortest_distances_of_other_pairs_Å": {"Mg–Ti": 3.4}, "lowest_mixture_of_other_formulas": [{"formula": "Ti2Rh6B", "space_group": "Fm-3m", "share_of_atoms": 0.48, "formation_energy_eV_per_atom": -0.731, "structure_is_from": "the Materials Project"}, {"formula": "Mg3Rh5B2", "space_group": "P4/mbm", "share_of_atoms": 0.2, "formation_energy_eV_per_atom": -0.598, "structure_is_from": "the Materials Project"}, {"formula": "TiB2", "space_group": "P6/mmm", "share_of_atoms": 0.16, "formation_energy_eV_per_atom": -1.115, "structure_is_from": "the Materials Project"}, {"formula": "MgTiRh2", "space_group": "P4/mmm", "share_of_atoms": 0.16, "formation_energy_eV_per_atom": -0.838, "structure_is_from": "OQMD"}], "energy_above_that_mixture_meV_per_atom": 47}, "structure": {"cell": {"a": 9.22, "c": 2.997}, "sites": [["Mg", "2a", 0, 0, 0], ["Ti", "4g", 0.1759, 0.6759, 0], ["Rh", "2c", 0, 0.5, 0.5], ["Rh", "8j", 0.0718, 0.2189, 0.5], ["B", "4g", 0.3744, 0.8744, 0]], "relaxed_in": "r²SCAN", "before_relaxation": {"source": "a calculated one from the Alexandria database", "space_group": "P4/mbm", "cell": {"a": 9.26, "c": 3.038}, "sites": [["Mg", "2a", 0, 0, 0], ["Ti", "4g", 0.1758, 0.6758, 0], ["Rh", "2c", 0, 0.5, 0.5], ["Rh", "8j", 0.0718, 0.2188, 0.5], ["B", "4g", 0.3736, 0.8736, 0]]}}, "notes_on_the_results": {"notes": ["The formation energy is relative to hcp Mg, ω-Ti (lower in r²SCAN than its usual form), fcc Rh and α-rhombohedral B.", "The magnetic order is undecided, since the lowest states are too close to rank with confidence. DFT often gives a metal weak moments that the real one lacks, so this one's may not be real.", "Its electrons could fill whole bands, but these overlap the next by at least 1.04 eV."]}, "run_times": {"relaxation_and_ground_state": ["The learned potential PET-MAD, first guess at the structure, which DFT may not use (20 atoms): 8 s on 4 vCPUs (AMD EPYC).", "r²SCAN single point, 5 runs (20 atoms): from 16 s (40 k-points, spin-polarised) to 32 s (128 k-points, spin-polarised, light settings) on 4 vCPUs (Intel Xeon), summing to 2.0 min.", "r²SCAN single point, 15 runs (spin-polarised): from 9 s (20 atoms, 162 k-points, light settings) to 58 s (40 atoms, 72 k-points, light settings) on 16 vCPUs (Intel Xeon), summing to 8.0 min.", "r²SCAN relaxation, 4 runs (spin-polarised): from 26 s (20 atoms, 144 k-points, 5 steps) to 71 s (20 atoms, 352 k-points, 5 steps) on 16 vCPUs (Intel Xeon), summing to 3.4 min.", "r²SCAN single point with band energies (40 atoms, 176 k-points, bands at 81 k-points, spin-polarised): 2.1 min on 16 vCPUs (Intel Xeon).", "Together these used 3.7 vCPU-hours."]}}